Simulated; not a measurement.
{"formula": "Na4Zr3S8", "space_group": "R-3m", "property": "band gap", "method": {"name": "HSE06, without phonons or spin–orbit coupling, but for the values that name the coupling", "program": "dft", "known_error": "In our tests on 150 semiconductors to which it gave 1 to 4 eV, HSE06 missed the measured gap by 0.3 eV on average, and was up to about 1 eV too narrow in ionic ones."}, "structure": {"cell": {"a": 7.585, "c": 21.28}, "sites": [["Na", "3a", 0, 0, 0], ["Na", "3b", 0, 0, 0.5], ["Na", "6c", 0, 0, 0.3593], ["Zr", "9d", 0.5, 0, 0.5], ["S", "6c", 0, 0, 0.2333], ["S", "18h", 0.1559, 0.8441, 0.0984]], "relaxed_in": "r²SCAN", "starting_structure": "a calculated one from the Alexandria database"}, "values": {"band_gap_eV": 2.06, "gap_type": "direct", "valence_top_at": "Γ", "conduction_bottom_at": "Γ", "least_direct_gap_eV": 2.06, "band_gap_with_spin_orbit_eV": 2.02}, "ground_state": {"method": "r²SCAN", "program": "dft", "energy_above_hull_meV_per_atom": 59, "band_gap_eV": 1.52, "magnetic_order": "none"}, "notes_on_the_results": {"notes": ["The gap with spin–orbit coupling is HSE06's, less the 0.04 eV that the coupling takes from the gap in r²SCAN on this structure."]}, "run_times": {"this_property": ["HSE06 single point with band energies (15 atoms, 3×3×3 k-mesh, bands at 3 k-points): 19 s on 16 vCPUs (Intel Xeon).", "r²SCAN+SOC single point with band energies (15 atoms, 3×3×3 k-mesh, with a search for the band edges over many further k-points): 9 s on 16 vCPUs (Intel Xeon).", "Together these used 7.5 vCPU-minutes.", "Of these, the runs added for a study of the band edges with spin–orbit coupling (methods run: r²SCAN+SOC) used 2.4 vCPU-minutes.", "A calculation may also rest on runs that weren't added for it."]}}